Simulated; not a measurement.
{"material": "amorphous SiO₂/largely crystalline HfO₂ with an oxide layer of Tm", "family": "dipole layers between amorphous silica and largely crystalline hafnia", "design": {"dopant": "Tm", "codopant": null, "share": 50}, "added_cations_1e14_per_cm2": {"Tm": 7.26}, "method": "Learned potentials made this structure. NEP89 quenched the two films, and PET-MAD relaxed them, and then, with every mass set to 25 u, melted the middle of the stack at 5000 K, held it at 3200 K for 4.5 ps, cooled it to 1400 K in 9 ps and then to 100 K, and relaxed it. r²SCAN in our DFT code at 500 eV (PAW, Γ point, dipole correction) then relaxed it for up to 12 steps, towards 0.12 eV/Å. Atoms tagged 0 stayed where the potentials put them, and those tagged 2 moved as one body. The undoped stacks' and crystalline oxides' values were calculated beforehand in our DFT code, with the same PAW files. A threshold shift is the vacuum step of a blank, which is the same stack with a layer of HfO₂, less this stack's. The learned potential is poor for open 4f shells, so it melted Lu in place of Tm, and only the DFT relaxation tells the two apart. There Tm is trivalent, with its 4f electrons held in the core, so their levels are left out of the gap.", "check_against_measurements": "This method missed its check: for six elements, differences between mean shifts were 0.32 V off, where 0.25 was allowed and predicting no change gives 0.44. That supports a large change's direction, and not its size. The other quantities are unchecked. No measured shift was compared for Tm.", "limits": "There is no silicon channel, gate metal or fixed charge, and the layer was put at the interface by hand. The potentials have no explicit long-range electrostatics. PET-MAD's energies favour large dipoles more than r²SCAN's do, so it probably exaggerates differences between layers. The slab's free faces can set its gap. The melt's height is fixed by an assumed volume for each oxide, which the added thickness mostly repeats.", "note": "This is one small glass. Its step scatters from glass to glass by 0.6 to 1.2 V, depending on the layer, so only the mean of many is a prediction. A state's shares are as our DFT code divides it among the atoms, and another division would give other shares.", "caution": "Some of these results are doubtful; see the notes after them.", "zero_of_the_shifts": "The blank only adds HfO₂ to HfO₂, which should shift nothing, yet its vacuum step lies 0.26 ± 0.05 V from that of the stack with no layer, for an unknown cause. So the zero of these shifts is unsure by about that much, and those from the blank were mostly more negative than the measured ones.", "threshold_shift_of_all_cells_V": {"mean": -0.266, "standard_error": 0.083, "cells": 126, "mean_from_the_stack_with_no_layer": -0.01}, "r2SCAN": {"vacuum_step_hafnia_less_silica_eV": -0.761, "slab_gap_eV": 4.147, "highest_filled_state_shares": {"Si": 0.0, "O": 0.93, "Hf": 0.06, "Tm": 0.0}, "lowest_empty_state_shares": {"Si": 0.0, "O": 0.4, "Hf": 0.6, "Tm": 0.0}, "threshold_shift_V": -1.321, "largest_force_left_eV_per_angstrom": 0.069, "dopants": {"Tm": {"effective_coordination_number": 5.37, "oxygen_bond_angstrom": 2.227, "share_of_its_oxygens_on_Si": 0.61, "share_of_its_oxygens_on_Hf": 0.43}}, "Si_O_Si_bridges": 40, "oxygens_on_one_Si": 17, "O_O_bonds": 0}, "structure_from_the_learned_potentials": {"cell_angstrom": [10.5, 10.5, 29.0], "elements": "Si Si Si O O Si O Si O O O O O Si O Si O Si O O O Si O O Si O O O O O Si Si Si O Si Si O Si O O O O Si O Si O O O O O Si Si O O O Si Si O O O Si O O Si O O O O O O O O Hf O O O Hf O O O O O O O O O O O Hf Hf O O O O Hf O Hf Hf Hf Hf Hf O O O O Hf O Hf O Hf Hf O O O O Hf O O Hf O Hf Hf Hf O O Hf Hf O Hf Hf O O O O Hf O O O O O O O O O O Tm O O Tm Tm O O O Tm Tm O Tm O Tm Tm O O O O", "tags": "10000010011110101010001000001111110011000001101000111111111011110110100012221221221222211111122111212121121212221121112221122111221221211122122111111111111111111111", "positions_angstrom": [[4.397, 7.787, 11.402], [4.351, 6.326, 8.726], [2.448, 8.462, 7.877], [2.838, 4.144, 6.037], [7.627, 9.33, 5.179], [5.653, 1.527, 7.626], [5.106, 0.777, 8.969], [7.677, 0.293, 5.874], [6.146, 0.677, 6.307], [3.175, 7.593, 12.478], [7.719, 6.904, 14.471], [3.945, 6.581, 10.317], [5.358, 4.098, 12.806], [7.079, 5.138, 5.979], [8.241, 9.78, 11.443], [1.261, 4.443, 6.287], [5.088, 6.412, 14.42], [0.442, 7.311, 6.228], [4.494, 9.293, 10.677], [1.574, 8.473, 6.494], [0.241, 3.421, 5.486], [9.214, 2.897, 5.802], [1.944, 4.389, 13.218], [8.537, 1.519, 5.143], [8.112, 7.9, 5.809], [5.745, 7.101, 8.568], [7.882, 7.853, 7.43], [10.353, 6.924, 7.678], [0.93, 2.29, 9.631], [0.335, 0.031, 10.949], [0.015, 7.719, 9.131], [9.333, 10.201, 10.388], [9.191, 5.641, 10.62], [10.499, 6.721, 10.482], [7.291, 6.694, 8.419], [4.309, 4.074, 6.715], [4.562, 1.194, 16.616], [6.267, 2.842, 13.41], [3.362, 9.729, 8.225], [4.557, 2.524, 7.028], [8.149, 4.062, 5.418], [8.451, 0.153, 7.291], [8.473, 1.536, 8.16], [9.523, 8.947, 9.34], [3.915, 10.398, 9.594], [7.405, 5.312, 7.571], [1.522, 8.296, 9.195], [3.285, 7.091, 7.791], [7.002, 2.208, 8.23], [9.685, 7.836, 5.375], [3.962, 1.144, 15.068], [1.724, 2.822, 13.599], [8.05, 6.463, 9.792], [9.907, 8.366, 14.754], [3.219, 2.413, 14.174], [1.02, 1.281, 16.0], [1.354, 1.276, 10.821], [8.928, 1.074, 9.616], [1.374, 1.982, 12.273], [4.376, 4.826, 8.15], [8.31, 8.35, 14.847], [9.771, 4.319, 9.896], [5.865, 7.65, 12.018], [0.786, 3.889, 9.414], [0.984, 4.418, 7.906], [2.838, 0.739, 10.427], [4.589, 10.267, 14.381], [9.368, 2.627, 7.4], [6.539, 1.622, 12.43], [7.318, 6.586, 5.245], [1.026, 5.926, 5.649], [5.529, 4.662, 5.79], [4.189, 1.316, 18.63], [3.894, 6.446, 22.035], [6.381, 1.199, 23.794], [3.894, 9.945, 22.036], [9.398, 1.023, 18.032], [6.423, 6.446, 21.837], [1.176, 6.442, 21.858], [5.338, 4.757, 20.214], [6.38, 4.697, 23.791], [3.581, 1.192, 23.855], [5.462, 1.229, 20.225], [8.821, 8.193, 23.857], [1.135, 4.692, 23.814], [6.381, 8.202, 23.787], [9.15, 2.939, 22.042], [7.976, 0.93, 19.605], [6.808, 9.814, 19.845], [4.025, 8.275, 18.527], [5.263, 8.209, 20.207], [0.03, 4.438, 20.145], [5.926, 2.934, 18.301], [6.423, 9.952, 21.833], [2.432, 6.443, 23.438], [2.393, 0.564, 15.551], [1.671, 6.07, 17.054], [9.447, 4.95, 18.342], [10.268, 1.19, 22.337], [1.578, 10.087, 19.661], [7.674, 9.944, 23.422], [5.635, 9.932, 18.286], [1.177, 9.944, 21.856], [5.723, 6.548, 18.26], [10.265, 6.763, 17.567], [2.432, 2.941, 23.437], [7.998, 8.497, 16.49], [10.265, 4.69, 22.34], [10.393, 9.682, 18.512], [7.673, 6.443, 23.424], [2.432, 9.943, 23.438], [9.15, 9.941, 22.04], [2.405, 8.314, 19.759], [3.214, 3.246, 18.561], [6.425, 2.942, 21.834], [1.268, 2.924, 19.491], [3.226, 6.229, 18.235], [7.918, 8.166, 19.724], [7.673, 2.94, 23.423], [3.581, 8.193, 23.854], [5.012, 4.695, 22.318], [4.603, 4.674, 18.358], [6.814, 6.532, 19.887], [1.178, 2.937, 21.855], [3.896, 2.944, 22.038], [10.389, 8.642, 16.7], [7.154, 2.841, 19.826], [1.792, 8.106, 16.453], [5.011, 8.197, 22.316], [5.013, 1.195, 22.317], [0.815, 4.366, 17.735], [1.136, 8.194, 23.814], [8.819, 4.69, 23.855], [7.959, 5.099, 16.95], [10.266, 8.193, 22.34], [7.92, 4.858, 19.8], [2.612, 1.327, 19.989], [8.708, 5.47, 12.089], [1.137, 1.194, 23.814], [8.823, 1.189, 23.856], [0.05, 1.334, 20.032], [9.151, 6.442, 22.045], [3.58, 4.694, 23.852], [0.877, 1.807, 17.583], [10.288, 0.218, 16.131], [7.102, 3.156, 16.33], [2.609, 5.884, 15.345], [0.742, 2.471, 14.872], [6.222, 10.13, 16.171], [1.87, 5.936, 11.764], [7.403, 3.73, 14.201], [5.236, 4.58, 16.411], [7.36, 9.53, 14.258], [6.42, 6.537, 16.212], [6.485, 10.053, 12.427], [4.831, 8.247, 16.469], [4.095, 4.522, 14.572], [7.763, 1.062, 16.775], [6.79, 5.813, 12.959], [3.525, 7.917, 14.86], [5.494, 2.242, 14.76], [3.097, 10.118, 18.25], [1.918, 4.616, 10.274], [8.79, 2.97, 18.299]]}, "structure_after_r2SCAN": {"cell_angstrom": [10.5, 10.5, 29.0], "elements": "Si Si Si O O Si O Si O O O O O Si O Si O Si O O O Si O O Si O O O O O Si Si Si O Si Si O Si O O O O Si O Si O O O O O Si Si O O O Si Si O O O Si O O Si O O O O O O O O Hf O O O Hf O O O O O O O O O O O Hf Hf O O O O Hf O Hf Hf Hf Hf Hf O O O O Hf O Hf O Hf Hf O O O O Hf O O Hf O Hf Hf Hf O O Hf Hf O Hf Hf O O O O Hf O O O O O O O O O O Tm O O Tm Tm O O O Tm Tm O Tm O Tm Tm O O O O", "tags": "10000010011110101010001000001111110011000001101000111111111011110110100012221221221222211111122111212121121212221121112221122111221221211122122111111111111111111111", "positions_angstrom": [[4.448, 7.813, 11.374], [4.351, 6.326, 8.726], [2.448, 8.462, 7.877], [2.838, 4.144, 6.037], [7.627, 9.33, 5.179], [5.653, 1.527, 7.626], [5.123, 0.768, 8.96], [7.677, 0.293, 5.874], [6.146, 0.677, 6.307], [3.261, 7.646, 12.482], [7.911, 7.041, 14.346], [3.957, 6.588, 10.321], [5.498, 4.184, 12.701], [7.079, 5.138, 5.979], [8.29, 9.768, 11.432], [1.261, 4.443, 6.287], [5.276, 6.488, 14.348], [0.442, 7.311, 6.228], [4.488, 9.299, 10.64], [1.574, 8.473, 6.494], [0.241, 3.421, 5.486], [9.214, 2.897, 5.802], [2.102, 4.451, 13.195], [8.537, 1.519, 5.143], [8.112, 7.9, 5.809], [5.745, 7.101, 8.568], [7.882, 7.853, 7.43], [10.353, 6.924, 7.678], [0.948, 2.304, 9.603], [0.369, 0.062, 10.942], [0.025, 7.745, 9.11], [9.369, 10.219, 10.381], [9.231, 5.644, 10.579], [10.507, 6.736, 10.426], [7.291, 6.694, 8.419], [4.309, 4.074, 6.715], [4.778, 1.301, 16.519], [6.424, 2.942, 13.302], [3.362, 9.729, 8.225], [4.557, 2.524, 7.028], [8.149, 4.062, 5.418], [8.451, 0.153, 7.291], [8.473, 1.536, 8.16], [9.55, 8.984, 9.305], [3.92, 10.408, 9.578], [7.405, 5.312, 7.571], [1.533, 8.309, 9.197], [3.285, 7.091, 7.791], [7.002, 2.208, 8.23], [9.685, 7.836, 5.375], [4.182, 1.242, 14.96], [1.891, 2.879, 13.531], [8.025, 6.443, 9.808], [10.119, 8.49, 14.67], [3.408, 2.467, 14.034], [1.261, 1.351, 15.932], [1.384, 1.307, 10.801], [8.943, 1.088, 9.612], [1.449, 2.047, 12.231], [4.376, 4.826, 8.15], [8.521, 8.469, 14.754], [9.75, 4.32, 9.827], [5.934, 7.715, 11.939], [0.783, 3.902, 9.413], [0.984, 4.418, 7.906], [2.864, 0.769, 10.407], [4.813, 10.364, 14.259], [9.368, 2.627, 7.4], [6.699, 1.713, 12.331], [7.318, 6.586, 5.245], [1.026, 5.926, 5.649], [5.529, 4.662, 5.79], [4.458, 1.437, 18.551], [4.228, 6.583, 21.951], [6.716, 1.337, 23.71], [4.229, 10.083, 21.952], [9.65, 1.139, 17.959], [6.758, 6.584, 21.753], [1.511, 6.579, 21.774], [5.645, 4.879, 20.128], [6.715, 4.835, 23.707], [3.916, 1.33, 23.77], [5.756, 1.36, 20.138], [9.156, 8.331, 23.773], [1.47, 4.83, 23.73], [6.716, 8.34, 23.703], [9.485, 3.076, 21.958], [8.261, 1.056, 19.535], [7.088, 9.944, 19.757], [4.297, 8.389, 18.463], [5.561, 8.338, 20.129], [0.329, 4.565, 20.048], [6.185, 3.057, 18.218], [6.758, 10.09, 21.749], [2.767, 6.58, 23.353], [2.625, 0.638, 15.451], [1.9, 6.2, 16.997], [9.704, 5.045, 18.241], [10.603, 1.328, 22.253], [1.857, 10.218, 19.564], [8.008, 10.082, 23.338], [5.887, 10.058, 18.212], [1.512, 10.082, 21.772], [5.977, 6.67, 18.184], [10.48, 6.866, 17.5], [2.767, 3.079, 23.353], [8.203, 8.584, 16.398], [10.6, 4.828, 22.256], [10.651, 9.79, 18.436], [8.008, 6.581, 23.34], [2.767, 10.081, 23.354], [9.485, 10.079, 21.956], [2.682, 8.438, 19.682], [3.476, 3.38, 18.489], [6.76, 3.08, 21.75], [1.551, 3.049, 19.411], [3.473, 6.349, 18.156], [8.197, 8.303, 19.617], [8.008, 3.078, 23.339], [3.916, 8.33, 23.77], [5.347, 4.833, 22.234], [4.864, 4.8, 18.287], [7.101, 6.667, 19.794], [1.512, 3.075, 21.771], [4.231, 3.082, 21.954], [10.579, 8.734, 16.641], [7.427, 2.975, 19.736], [1.985, 8.226, 16.369], [5.346, 8.334, 22.232], [5.348, 1.333, 22.233], [1.071, 4.475, 17.624], [1.471, 8.332, 23.73], [9.154, 4.828, 23.771], [8.182, 5.195, 16.861], [10.601, 8.331, 22.255], [8.211, 4.993, 19.709], [2.908, 1.447, 19.909], [8.866, 5.482, 12.079], [1.472, 1.332, 23.73], [9.158, 1.327, 23.772], [0.346, 1.46, 19.955], [9.486, 6.58, 21.961], [3.914, 4.832, 23.768], [1.158, 1.893, 17.504], [10.513, 0.314, 16.064], [7.317, 3.264, 16.244], [2.802, 6.004, 15.276], [0.95, 2.544, 14.827], [6.446, 10.239, 16.101], [1.885, 6.01, 11.773], [7.55, 3.844, 14.093], [5.449, 4.686, 16.334], [7.556, 9.657, 14.2], [6.637, 6.644, 16.119], [6.529, 10.129, 12.431], [5.053, 8.357, 16.385], [4.261, 4.612, 14.508], [7.99, 1.166, 16.72], [6.925, 5.905, 12.881], [3.702, 8.02, 14.807], [5.67, 2.335, 14.659], [3.364, 10.234, 18.168], [1.871, 4.649, 10.31], [9.054, 3.08, 18.207]]}, "notes_on_the_results": {"known_limit": "Where our DFT code holds a lanthanide's 4f shell in the core, it uses pslibrary's PAW files with an added f projector. That projector was set by agreement with VASP, so a repeat in VASP isn't wholly independent. "}, "run_times": ["melt and quench of 2 cells with the learned potential PET-MAD, 64 runs (164 atoms): 2,026 to 4,630 s each on 4 vCPUs (AMD EPYC, Intel Xeon).", "r²SCAN relaxation in our DFT code, 127 runs (164 atoms): 117 to 1,345 s each on 16 vCPUs (AMD EPYC, Intel Xeon).", "HSE06 single point in our DFT code, 4 runs (164 atoms): 503 to 930 s each on 16 vCPUs (AMD EPYC, Intel Xeon)."]}